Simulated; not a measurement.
{"step": "SiBr2N(CH3)2* → SiBrN(CH3)2* + Br*", "face": "ZrSi₂(021)", "about": "Part of a network of reactions for the thermal atomic layer deposition of ZrSi2 on itself. The slab was cut from the crystal at rev-vdW-DF2's lattice (a = 3.698, b = 14.789, c = 3.674 Å), and is 8.9 Å thick, with its lowest 56% of atoms held and Si outermost. In rev-vdW-DF2 it had the lowest surface energy, by only 2.8%, of 36 endings of 9 low-index faces that aren't polar, each in its smallest cell, at chemical potentials midway between those of the film's equilibria with its two neighbouring solids. In rev-vdW-DF2's tests of this slab with Cl, CO and an adatom, a finer k-mesh than the energies' moved an energy of adsorption by up to 0.02 eV (1.3%), a wider cell (where the site was the same) by 0.03 eV (2.3%), and more held layers by 0.10 eV (7.1%), where the percentages are of those energies' mean size. By rev-vdW-DF2's static energies this ending would take up more Si even at the film's Si-poor limit, so a lone fragment here binds to a face that would probably be partly covered.", "method": "Plane-wave PAW DFT in our DFT code. rev-vdW-DF2 made the structures and vibrations, from starts that learned potentials proposed, and r²SCAN+rVV10, optB88-vdW and RPBE are single points on those structures. optB88-vdW is close kin to rev-vdW-DF2, so their agreement shows little, and RPBE has no dispersion, so it binds large fragments too weakly. A star marks what is adsorbed. Each fragment is alone in its cell on a clean face, where a film that grows is crowded and rough. Energies are electronic, with no zero-point energy unless they say so. The slab is Zr18Si36, with its lowest 30 atoms held, in a cell of 0.92 nm² by 25 Å, with a dipole correction. Its k-mesh is 2×2 shifted for structures and 3×3 for energies, which are extrapolated from a Gaussian smearing of 0.2 eV. Each energy had a search for lower electronic states. rev-vdW-DF2's also tested for a magnet, and the other methods have spin only where it found one. Wavenumbers are with the slab held still, so by the reduced mass the stretch of a bond to one of its atoms is too low, by up to about half where that atom is much the lighter. Reactants and products are each at their lowest found, and apart, from runs that aren't among those timed here. Atoms count as bonded within 1.22 times the sum of their covalent radii plus 0.1 Å, and hollows of different stacking aren't told apart.", "search": "The learned potential PET-MAD began 18 scans and 40 guesses with the bonds half made, and refined the lowest, which it also tried at 24 other places. Another learned potential climbed from 32 copies of the lowest tops. DFT tried 4 of the lowest paths, and a lower one may exist. Moves between sites and conformers are taken to be faster than the step. One calculator jumped between all these structures, which is the likely cause of any warning on its trajectory's energy.", "known_errors": ["Against 15 barriers of small molecules on Ru, Rh, Ir and NiAl, derived from measurements (three are those of functionals that match molecular beams, one of them RPBE), the mean absolute error was 0.41 eV (46% of the mean size) in rev-vdW-DF2, 0.50 (55%) in r²SCAN+rVV10, 0.35 (39%) in optB88-vdW and 0.16 (18%) in RPBE. On average rev-vdW-DF2 put the 7 from the gas 0.56 eV (77%) too low, the 5 splittings on the surface 0.29 eV (31%) too low and the 3 recombinations 0.28 eV (22%) too high. In rev-vdW-DF2, 29 differences between them of over 0.2 eV (0.87 on average) were 58% off, and 86% had the right sign. So rev-vdW-DF2 missed our pass mark (0.2 eV and 25%, with differences under 50% off and 85% right in sign). RPBE met it. Trends between faces are barely tested. No measured case had a halogen, a precursor or a large ligand, or was on Mo or a silicide.", "A random 162 steps were searched again on PET-MAD alone, about three times as hard and from another seed. In rev-vdW-DF2 its top was over 0.1 eV lower (about 14% of a typical barrier) in 24, and that much higher in 11. Only 10 of the lower ones were converged saddles that lead to the products, and those were at most 0.5 eV lower.", "As a test of the program alone, VASP made r²SCAN+rVV10 single points on the same structures for 1099 steps of smaller fragments without spin. Its barriers differed from our DFT code's by a mean 0.004 eV (0.6% of their mean size), and by at most 0.03."], "outcome": "On the lowest proposed path DFT found no saddle, and its start relaxed straight to the products. The top is no stationary point: DFT relaxed it with its reacting coordinates held where PET-MAD's path was highest, and with springs on any other bond within the adsorbate that was about to part.", "top_above_the_reactants_eV": {"rev-vdW-DF2": 0.01, "r²SCAN+rVV10": 0.19, "optB88-vdW": 0.08, "RPBE": 0.17, "range": "0.18 eV, 160% of their mean size (0.18 eV without RPBE)"}, "reaction_energy_eV": {"rev-vdW-DF2": -0.81, "r²SCAN+rVV10": -0.88, "optB88-vdW": -0.71, "RPBE": -0.79, "range": "0.17 eV, 21% of their mean size (0.17 eV without RPBE)", "signs": "agree"}, "rates": {"about": "By transition-state theory, at kT/h over the highest in free energy of the top and the two sides, with no tunnelling, diffusion or count of equivalent paths. Where two fragments meet, a constant is per site, and is to be multiplied by both coverages. The adsorbate's atoms vibrate harmonically on a rigid slab, with imaginary modes and those under 50 cm⁻¹ raised to that, which understates the entropy of what is loosely bound.", "°C": [200, 300, 400], "forward": {"rev-vdW-DF2_zero_point_change_to_the_top_eV": -0.03, "rev-vdW-DF2_prefactor_over_the_top_at_300_°C_per_s": "3.9e+12", "log10_rate_constant_per_s": {"rev-vdW-DF2": [12.7, 12.8, 12.8], "r²SCAN+rVV10": [10.8, 11.1, 11.4], "optB88-vdW": [12.1, 12.2, 12.3], "RPBE": [11.0, 11.3, 11.5], "range": [1.9, 1.7, 1.4], "range_without_RPBE": [1.9, 1.7, 1.4]}}, "backward": {"rev-vdW-DF2_zero_point_change_to_the_top_eV": -0.01, "rev-vdW-DF2_prefactor_over_the_top_at_300_°C_per_s": "2.8e+12", "log10_rate_constant_per_s": {"rev-vdW-DF2": [3.8, 5.3, 6.4], "r²SCAN+rVV10": [1.1, 3.1, 4.5], "optB88-vdW": [4.1, 5.6, 6.6], "RPBE": [2.3, 4.1, 5.3], "range": [3.0, 2.5, 2.1], "range_without_RPBE": [3.0, 2.5, 2.1]}}}, "in_rev-vdW-DF2": {"apart": {"SiBr2N(CH3)2*": "Si to 1 Si; Br to 1 Zr", "Br*": "Br to 1 Si and 1 Zr", "SiBrN(CH3)2*": "Si to 2 Si and 1 Zr"}, "along_the_path": {"top": {"eV_against_the_top_on_the_structures_mesh": 0.0, "parting_Si10–Br12_Å": 2.91, "bonded": "Si to 2 Si; Br to 1 Zr (×2)"}, "after": {"eV_against_the_top_on_the_structures_mesh": -0.03, "parting_Si10–Br12_Å": 3.3, "bonded": "Si to 2 Si and 1 Zr; Br to 1 Zr (×2)"}}, "at_the_top": {"bonds_to_the_slab_Å": {"Si10–Si(s)": [2.38, 2.4], "Br11–Zr(s)": [2.81], "Br12–Zr(s)": [2.79]}, "own_bonds_Å": {"C1–N5": 1.46, "N5–C6": 1.46, "N5–Si10": 1.71, "Si10–Br11": 2.77}, "bader_charge_e": -0.73, "bader_charges_e": {"C1": 0.34, "N5": -1.45, "C6": 0.34, "Si10": 1.1, "Br11": -0.58, "Br12": -0.59}, "work_function_eV": {"clean": 4.95, "with_it": 4.7}, "d_band_centre_of_the_bonded_atoms_when_clean_eV": 1.3, "largest_move_of_a_slab_atom_Å": 0.25, "wavenumbers_cm-1": "10 53 56 61 76 82 95 98 123 132 141 189 192 209 287 346 371 664 972 1046 1068 1117 1154 1266 1395 1414 1419 1427 1438 1460 2894 2899 2941 2948 3013 3016", "structure_Å": "C1 0.00 0.00 3.10; H2 -0.34 0.31 4.11; H3 0.94 -0.57 3.21; H4 0.21 0.91 2.52; N5 -1.00 -0.82 2.43; C6 -1.38 -2.03 3.15; H7 -0.49 -2.67 3.28; H8 -2.14 -2.58 2.59; H9 -1.79 -1.78 4.14; Si10 -1.84 -0.25 1.05; Br11 -2.49 2.33 1.82; Br12 -4.60 -0.74 1.83; Si(s) -2.52 -1.94 -0.51; Si(s) -0.56 0.96 -0.55; Zr(s) -2.87 2.60 -0.94; Zr(s) -4.92 -0.45 -0.92"}}, "notes": ["Another path has a saddle in rev-vdW-DF2, at +0.34 eV from this top."], "run_times": ["a search for a fragment's poses with the learned potential PET-MAD (66 atoms): 569 s on 16 vCPUs (Intel Xeon).", "a search for a step's saddles with the learned potential PET-MAD (66 atoms): 837 s on 16 vCPUs (Intel Xeon).", "rev-vdW-DF2 search for a saddle and its ends in our DFT code, with the learned potential PET-MAD choosing the steps, 2 runs (66 atoms): 311 to 670 s each on 16 vCPUs (AMD EPYC).", "rev-vdW-DF2 relaxation of a slab in our DFT code (54 atoms): 18 s on 16 vCPUs (AMD EPYC).", "rev-vdW-DF2 single point on a slab in our DFT code, with a search for lower electronic states, 3 runs (54 to 66 atoms): 11 to 139 s each on 16 vCPUs (AMD EPYC).", "r²SCAN+rVV10 single point on a slab in our DFT code, with a search for lower electronic states, 2 runs (54 to 66 atoms): 105 to 134 s each on 16 vCPUs (Intel Xeon).", "optB88-vdW single point on a slab in our DFT code, with a search for lower electronic states, 2 runs (54 to 66 atoms): 50 to 56 s each on 16 vCPUs (Intel Xeon).", "RPBE single point on a slab in our DFT code, with a search for lower electronic states, 2 runs (54 to 66 atoms): 16 to 20 s each on 16 vCPUs (AMD EPYC).", "searches for saddles and their ends with a learned potential, and not DFT (66 atoms): 35 s on one shared H100.", "rev-vdW-DF2 force constants of an adsorbate by finite differences in our DFT code, 2 runs (66 atoms): 387 to 416 s each on 16 vCPUs (AMD EPYC)."]}